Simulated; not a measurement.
{"formula": "Na4V2O7", "space_group": "C2/m", "property": "relaxed structure and formation energy", "method": {"name": "r²SCAN", "program": "dft", "known_error": "On oxides and halides in our tests, it missed measured formation enthalpies by 0.07 eV per atom and volumes by 1% on average. Its competing phases and elements may have used any of our builds. Put on one zero, their energies agreed within 0.13 meV per atom in nine of ten, but about one magnetic run in fifty ended in another state."}, "notes": ["A learned potential took the relaxation's first steps, and DFT finished it. No distortion of lower symmetry was looked for, except any that an order of spins or orbitals brings, so the crystal may be unstable against one.", "The hull is built from a list of measured and predicted phases of these elements, in the same method. Most of those were relaxed by a learned potential and then loosely by DFT, which in a few left the potential's cell as it was.", "In our tests the cohesive energies of 22 transition metals missed by 0.4 eV per atom on average, and a compound carries its elements' errors in proportion.", "A label such as Na1 counts that element's sites, in the structure's order.", "The formation energy is relative to bcc Na, bcc V and O₂ molecules.", "In a chromate or an alkali metal's vanadate, the gap in r²SCAN can be too wide, as four were by 15 to 23% in our tests."], "values": {"formation_energy_eV_per_atom": -2.379, "energy_above_hull_meV_per_atom": 35, "cohesive_energy_eV_per_atom": 4.96, "band_gap_eV": 3.71, "gap_is_direct": false, "least_direct_gap_eV": 3.8, "density_g_per_cm3": 2.79, "volume_Å3_per_atom": 13.99, "magnetic_order": "none", "dimensions_of_bonding": 3, "is_polar": false, "nearest_neighbours_Å": {"V–O": 1.68, "Na–O": 2.21}, "neighbours": {"Na1": "8 O (2 at 2.21, 4 at 2.85 and 2 at 2.88 Å, the nearest two 180° apart) [distorted NaO₈ hexagonal bipyramid]", "Na2": "6 O (4 at 2.25 and 2 at 2.93 Å) [NaO₆ octahedron, uneven bonds, angles 84 to 96°]", "Na3": "8 O at 2.38 to 3.13 Å and 1 V at 3.12 Å [2 more O at 3.35 Å]", "V": "4 O (3 at 1.68 and 1 at 1.80 Å) [VO₄ tetrahedron, angles 106 to 114°]", "O1": "2 V at 1.80 Å (180° apart) and 4 Na (2 at 2.88 and 2 at 2.96 Å)", "O2": "1 V at 1.68 Å and 5 Na (1 at 2.21 and 4 at 2.92 to 3.13 Å)", "O3": "1 V at 1.68 Å and 4 Na at 2.25 to 2.85 Å"}, "shortest_distances_of_other_pairs_Å": {"Na–Na": 3.27, "V–V": 3.6}, "lowest_mixture_of_other_formulas": [{"formula": "Na3VO4", "space_group": "Pmn2_1", "share_of_atoms": 0.615, "formation_energy_eV_per_atom": -2.343, "structure_is_from": "the Materials Project"}, {"formula": "NaVO3", "space_group": "C2/c", "share_of_atoms": 0.385, "formation_energy_eV_per_atom": -2.502, "structure_is_from": "the Materials Project"}], "energy_above_that_mixture_meV_per_atom": 25}, "measured": ["Measured on Na4V2O7 (phase not stated): formation enthalpy -2918.8 kJ/mol (298 K).", "Measured on Na4V2O7 (phase not stated): formation enthalpy -2917 kJ/mol (298 K)."], "structure": {"cell": {"a": 9.749, "b": 5.753, "c": 6.543, "beta": 97.72}, "sites": [["Na", "2a", 0, 0, 0], ["Na", "2c", 0, 0, 0.5], ["Na", "4i", 0.3081, 0, 0.3139], ["V", "4i", 0.3567, 0, 0.7949], ["O", "2b", 0, 0.5, 0], ["O", "4i", 0.2003, 0, 0.8758], ["O", "8j", 0.1236, 0.2621, 0.3469]], "relaxed_in": "r²SCAN", "before_relaxation": {"source": "a guess, made by putting other elements into another crystal's structure, and relaxing or resizing it with learned potentials", "space_group": "C2/m", "cell": {"a": 9.666, "b": 5.763, "c": 6.654, "beta": 96.54}, "sites": [["Na", "2a", 0, 0, 0], ["Na", "2c", 0, 0, 0.5], ["Na", "4i", 0.3097, 0, 0.3326], ["V", "4i", 0.358, 0, 0.7972], ["O", "2b", 0, 0.5, 0], ["O", "4i", 0.1971, 0, 0.8713], ["O", "8j", 0.1222, 0.2622, 0.346]]}}, "notes_on_the_results": {"notes": ["Through its 8 O, Na1 shares faces with 4 Na, edges with 4 Na and 4 V, and corners with 6 Na and 2 V. Through its 6 O, Na2 shares faces with 2 Na, edges with 6 Na, and corners with 2 Na (Na–O–Na 160°) and 6 V. Through its 8 O, Na3 shares a face with 1 Na, edges with 9 Na and 4 V, and corners with 6 Na and 1 V. Through its 4 O, V shares edges with 6 Na, and corners with 5 Na and 1 V (V–O–V 180°).", "The crystal lies 35 meV per atom above another structure of this formula, one from the Materials Project in space group C2/c. That structure has a formation energy of −2.414 eV per atom and 13.5 Å³ per atom, and is listed with 104 atoms in its primitive cell. On its own mesh of k-points, that structure's gap is 3.7 eV in r²SCAN.", "No moments survive from a start with parallel spins.", "The band gap is indirect, from Γ to the zone-boundary point k = (1, 0, 0). The least direct gap lies at Γ. Here k is in the reciprocal axes of the conventional cell."]}, "run_times": {"relaxation_and_ground_state": ["The learned potential PET-OMat, first guess at the structure, which DFT may not use (13 atoms): 14 s on 4 vCPUs (AMD EPYC).", "r²SCAN single point, 2 runs (13 atoms): 14 s (48 k-points, spin-polarised) and 23 s (245 k-points) on 4 vCPUs (Intel Xeon).", "r²SCAN relaxation (13 atoms, 48 k-points, 8 steps): 21 s on 4 vCPUs (Intel Xeon).", "r²SCAN single point with band energies (13 atoms, 48 k-points, bands at 107 k-points): 9 s on 16 vCPUs (Intel Xeon).", "r²SCAN single point with band energies (13 atoms, 48 k-points, bands at 22 k-points): 10 s on 4 vCPUs (Intel Xeon).", "Together these used 7.9 vCPU-minutes."]}}